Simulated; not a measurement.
{"formula": "FeAl(BO3)2", "space_group": "R-3", "property": "band gap and magnetic moments under pressure", "method": {"name": "r²SCAN+U (U = 2.5 eV on Fe), from cells of slightly less and more volume with the shape and atoms relaxed, at 0 K", "program": "dft", "known_error": "In our tests of r²SCAN on nine mostly stiff crystals without moments, the gap's dE/d ln V was on average 1.0 eV from the measured one and its dE/dP 7 meV per GPa, though a soft crystal's error per GPa can be many times that, and those tests say nothing of a magnet's slopes."}, "notes": ["The remaining notes are on the crystal's structure and ground state.", "In our tests on oxides, the gap in r²SCAN with a U missed measured ones by 0.5 eV on average, and was about as often too wide as too narrow.", "r²SCAN+U can choose the wrong magnetic order, or give one to a crystal that really has none."], "values": {"gap_slope_with_pressure_meV_per_GPa": 14.2, "gap_slope_with_log_volume_eV": -2.9, "least_direct_gap_slope_with_log_volume_eV": -2.85, "log_moment_slope_with_log_volume": 0.02, "hydrostatic_bulk_modulus_GPa": 205}, "structure": {"cell": {"a": 4.551, "c": 14.162}, "sites": [["Fe", "3a", 0, 0, 0], ["Al", "3b", 0, 0, 0.5], ["B", "6c", 0, 0, 0.2462], ["O", "18f", 0.0141, 0.3093, 0.2468]], "relaxed_in": "r²SCAN+U (U = 2.5 eV on Fe)", "starting_structure": "a calculated one from the Alexandria database"}, "ground_state": {"method": "r²SCAN+U", "program": "dft", "energy_above_hull_meV_per_atom": 5, "band_gap_eV": 2.71, "magnetic_order": "antiferromagnetic"}, "notes_on_the_results": {"notes": ["With 2% less and more volume (steps of 0.02 in ln V), and the shape and atoms relaxed, in the same magnetic order, the pressure changes by +4.27 and −3.92 GPa, which is a bulk modulus of 205 GPa. Each 1% of volume changes a by 0.24% and c by 0.51%.", "The r²SCAN+U gap changes by +56 meV when squeezed and by −60 meV when stretched, so dE/d ln V is −2.90 eV and dE/dP is 14.2 meV per GPa.", "The least direct gap changes by +55 meV when squeezed and by −59 meV when stretched, so its dE/d ln V is −2.85 eV and its dE/dP is 13.9 meV per GPa.", "The integral of the spin density's size, which is 0.50 μB per atom, changes by −0.03% when squeezed and by +0.03% when stretched, so d ln m/d ln V is 0.02."]}, "run_times": {"this_property": ["r²SCAN+U relaxation in a fixed cell, 9 runs (20 atoms, 224 k-points, spin-polarised): from 18 s (1 step) to 53 s (5 steps) on 16 vCPUs (AMD EPYC), summing to 5.4 min.", "r²SCAN+U single point with band energies, 3 runs (20 atoms, 224 k-points, spin-polarised): from 21 s (bands at 87 k-points) to 31 s (bands at 110 k-points) on 16 vCPUs (AMD EPYC), summing to 75 s.", "Together these used 1.8 vCPU-hours."]}}